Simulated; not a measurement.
{"formula": "Tl2CrO4", "space_group": "C2/m", "property": "phonon spectrum", "method": {"name": "harmonic phonons by finite displacements in r²SCAN", "program": "The DFT code for the forces and phonopy 4.13 for the interpolation, with our own scripts for the force constants and sums", "known_error": "In our tests of r²SCAN on insulators without moments, the highest optical frequency at Γ, without any longitudinal shift, was typically 1.3% from the measured one (91 crystals) and the entropy at 298 K 1.2% (62), with nine in ten within about 6 and 4%, but one soft polar mode was 30% too low."}, "notes": ["The force constants are from frozen waves at 6 distinct wavevectors, on a superlattice that is at least 11 Å across.", "The LO–TO splitting is from Born charges and ε∞ found by perturbation theory with r²SCAN.", "The optical frequencies at Γ are without the shift of the longitudinal modes.", "The sums over the modes are given whether or not the crystal survives to each temperature, and leave out anharmonicity and thermal expansion.", "An instability between the calculated wavevectors could be missed, as could a weak one to a uniform strain.", "The Debye temperature is that of a Debye spectrum with the same mean frequency, and can lie far from the usual one, which rests on the sound waves.", "The dispersion's lines are in the reciprocal axes of the conventional cell, and run from Γ up to the wave that doubles the primitive cell. A point with * is interpolated, which is least sure for the lowest branches, and can make a real mode imaginary. At ζ = 0 the longitudinal modes have their shift for that direction.", "Wavevectors q are in the reciprocal axes of the conventional cell.", "The vibrations are calculated without spin–orbit coupling, which can shift them with such heavy atoms.", "The remaining notes are on the crystal's structure and ground state.", "The gap in r²SCAN is typically 20 to 30% too narrow, by our tests."], "values": {"has_imaginary_modes": false, "highest_frequency_cm-1": 942, "optical_frequencies_at_gamma_cm-1": [12, 16, 20, 24, 26, 26, 30, 34, 42, 43, 44, 44, 45, 46, 46, 54, 54, 59, 60, 62, 63, 68, 68, 73, 74, 75, 77, 85, 85, 85, 97, 100, 102, 106, 113, 115, 116, 126, 126, 129, 136, 138, 141, 144, 155, 339, 341, 341, 343, 344, 347, 354, 361, 372, 373, 377, 379, 380, 381, 382, 385, 386, 386, 390, 397, 857, 858, 860, 860, 864, 869, 876, 878, 880, 883, 892, 895, 902, 906, 910, 920], "highest_longitudinal_frequency_at_gamma_cm-1": 942, "frequencies_at_zone_boundary_cm-1": {"q = (0, 0, 1/2)": [9, 9, 9, 12, 20, 23, 23, 24, 27, 30, 37, 38, 43, 44, 44, 45, 45, 47, 51, 53, 60, 61, 63, 65, 68, 71, 73, 76, 79, 82, 84, 86, 93, 95, 103, 105, 113, 117, 117, 123, 125, 127, 128, 134, 137, 139, 154, 165, 339, 341, 341, 343, 343, 348, 355, 360, 372, 374, 376, 379, 380, 381, 383, 385, 386, 387, 394, 394, 857, 858, 860, 860, 870, 874, 877, 880, 883, 884, 896, 899, 907, 910, 921, 922], "q = (1/2, 1/2, 0)": [19, 24, 28, 28, 28, 29, 30, 31, 32, 33, 34, 35, 40, 42, 44, 45, 50, 51, 53, 54, 54, 62, 64, 68, 68, 76, 78, 84, 88, 88, 90, 91, 96, 98, 98, 99, 103, 103, 108, 108, 125, 134, 137, 143, 144, 147, 153, 158, 336, 336, 341, 343, 344, 348, 350, 353, 375, 375, 376, 376, 383, 383, 385, 385, 386, 389, 393, 395, 858, 867, 868, 870, 875, 876, 878, 879, 887, 889, 892, 901, 905, 907, 912, 920], "q = (1/2, 1/2, 1/2)": [22, 23, 25, 26, 29, 30, 31, 32, 32, 33, 36, 36, 38, 39, 45, 47, 49, 51, 51, 53, 56, 58, 66, 68, 69, 75, 78, 83, 87, 90, 92, 93, 95, 96, 98, 100, 101, 104, 106, 110, 126, 133, 138, 144, 144, 146, 153, 157, 334, 336, 341, 344, 345, 349, 351, 352, 374, 375, 376, 376, 382, 382, 385, 385, 388, 390, 393, 394, 858, 867, 869, 870, 874, 876, 878, 878, 887, 888, 897, 899, 903, 904, 917, 918], "q = (1, 0, 1/2)": [22, 23, 23, 24, 29, 31, 32, 32, 32, 34, 36, 37, 39, 39, 40, 40, 42, 44, 47, 48, 61, 61, 66, 69, 69, 70, 73, 74, 75, 80, 85, 89, 96, 100, 106, 107, 117, 119, 120, 123, 123, 125, 129, 133, 136, 137, 143, 151, 338, 338, 340, 341, 346, 346, 347, 348, 371, 379, 380, 381, 382, 384, 386, 387, 389, 393, 393, 394, 854, 854, 863, 865, 865, 874, 876, 878, 882, 890, 892, 902, 908, 911, 927, 930], "q = (1, 0, 0)": [22, 24, 26, 28, 29, 30, 30, 31, 32, 34, 34, 36, 38, 39, 39, 40, 41, 44, 48, 48, 61, 64, 66, 68, 68, 71, 72, 74, 74, 80, 83, 89, 96, 100, 111, 113, 113, 115, 118, 119, 121, 124, 130, 133, 136, 137, 144, 155, 337, 338, 338, 341, 344, 347, 347, 349, 372, 379, 380, 380, 383, 384, 386, 387, 389, 393, 394, 395, 853, 854, 865, 865, 865, 873, 876, 877, 881, 887, 893, 899, 908, 916, 923, 934]}, "dispersion_cm-1": {"(ζ, 0, 0)": {"ζ = 0": [0, 0, 0, 12, 15, 20, 25, 26, 26, 30, 34, 42, 43, 44, 44, 45, 46, 46, 54, 54, 60, 60, 62, 63, 68, 69, 73, 74, 77, 85, 85, 85, 96, 100, 102, 106, 113, 115, 116, 126, 127, 129, 131, 136, 138, 144, 146, 159, 339, 341, 341, 343, 344, 347, 354, 361, 372, 373, 377, 379, 380, 381, 382, 385, 386, 388, 390, 397, 857, 858, 860, 860, 864, 869, 876, 880, 880, 883, 895, 901, 903, 906, 920, 941], "ζ = 1/2*": [11, 13, 21, 22, 24, 26, 26, 28, 29, 33, 36, 36, 40, 42, 43, 44, 44, 45, 48, 50, 59, 61, 63, 67, 68, 70, 71, 75, 76, 81, 81, 90, 99, 100, 102, 109, 114, 115, 119, 124, 124, 124, 128, 136, 136, 138, 148, 157, 338, 339, 341, 343, 345, 345, 350, 355, 372, 376, 379, 380, 381, 383, 385, 386, 388, 391, 391, 396, 855, 855, 863, 863, 864, 870, 877, 877, 882, 885, 891, 900, 906, 914, 922, 938], "ζ = 1": [22, 24, 26, 28, 29, 30, 30, 31, 32, 34, 34, 36, 38, 39, 39, 40, 41, 44, 48, 48, 61, 64, 66, 68, 68, 71, 72, 74, 74, 80, 83, 89, 96, 100, 111, 113, 113, 115, 118, 119, 121, 124, 130, 133, 136, 137, 144, 155, 337, 338, 338, 341, 344, 347, 347, 349, 372, 379, 380, 380, 383, 384, 386, 387, 389, 393, 394, 395, 853, 854, 865, 865, 865, 873, 876, 877, 881, 887, 893, 899, 908, 916, 923, 934]}, "(0, ζ, 0)": {"ζ = 0": [0, 0, 0, 12, 15, 20, 25, 26, 26, 30, 34, 42, 43, 44, 45, 45, 46, 46, 54, 54, 59, 60, 62, 63, 68, 73, 74, 75, 77, 85, 85, 85, 97, 97, 100, 106, 113, 115, 115, 123, 127, 129, 129, 136, 141, 144, 154, 155, 339, 341, 341, 343, 344, 347, 354, 361, 372, 373, 377, 379, 380, 381, 382, 385, 386, 386, 390, 397, 858, 859, 860, 864, 869, 876, 878, 880, 883, 892, 895, 902, 906, 910, 915, 920], "ζ = 1/2*": [19, 22, 23, 25, 27, 29, 29, 33, 34, 37, 38, 39, 40, 41, 42, 46, 47, 50, 51, 54, 56, 62, 65, 68, 70, 74, 79, 82, 86, 88, 88, 91, 95, 100, 102, 102, 103, 105, 109, 110, 129, 129, 140, 141, 147, 148, 150, 152, 335, 336, 341, 343, 345, 349, 351, 353, 375, 375, 375, 376, 382, 383, 385, 386, 387, 388, 393, 396, 858, 866, 868, 870, 874, 875, 878, 879, 889, 894, 894, 900, 903, 908, 912, 915], "ζ = 1": [22, 24, 26, 28, 29, 30, 30, 31, 32, 34, 34, 36, 38, 39, 39, 40, 41, 44, 48, 48, 61, 64, 66, 68, 68, 71, 72, 74, 74, 80, 83, 89, 96, 100, 111, 113, 113, 115, 118, 119, 121, 124, 130, 133, 136, 137, 144, 155, 337, 338, 338, 341, 344, 347, 347, 349, 372, 379, 380, 380, 383, 384, 386, 387, 389, 393, 394, 395, 853, 854, 865, 865, 865, 873, 876, 877, 881, 887, 893, 899, 908, 916, 923, 934]}, "(0, 0, ζ)": {"ζ = 0": [0, 0, 0, 12, 15, 20, 25, 26, 26, 32, 34, 42, 43, 44, 44, 45, 46, 46, 54, 54, 60, 60, 62, 63, 68, 71, 73, 74, 77, 82, 85, 85, 93, 100, 102, 106, 113, 115, 116, 126, 126, 127, 129, 136, 138, 142, 144, 169, 339, 341, 341, 343, 344, 347, 354, 361, 372, 373, 377, 379, 380, 381, 382, 385, 386, 387, 390, 397, 857, 858, 860, 860, 869, 875, 877, 880, 883, 884, 895, 899, 906, 910, 920, 922], "ζ = 1/4*": [5, 6, 11, 13, 15, 22, 24, 25, 25, 32, 36, 40, 43, 44, 44, 45, 45, 49, 50, 54, 60, 61, 63, 64, 68, 72, 72, 77, 77, 81, 84, 88, 90, 99, 102, 105, 114, 115, 117, 125, 126, 127, 129, 135, 138, 138, 150, 167, 339, 341, 341, 343, 343, 347, 354, 361, 372, 374, 376, 379, 380, 381, 383, 385, 386, 387, 391, 396, 857, 858, 860, 860, 869, 875, 877, 880, 883, 884, 895, 899, 906, 910, 921, 922], "ζ = 1/2": [9, 9, 9, 12, 20, 23, 23, 24, 27, 30, 37, 38, 43, 44, 44, 45, 45, 47, 51, 53, 60, 61, 63, 65, 68, 71, 73, 76, 79, 82, 84, 86, 93, 95, 103, 105, 113, 117, 117, 123, 125, 127, 128, 134, 137, 139, 154, 165, 339, 341, 341, 343, 343, 348, 355, 360, 372, 374, 376, 379, 380, 381, 383, 385, 386, 387, 394, 394, 857, 858, 860, 860, 870, 874, 877, 880, 883, 884, 896, 899, 907, 910, 921, 922]}}, "density_of_states": {"bin_width_cm-1": 50, "percent_of_modes": [22, 19, 15, 2, 0, 0, 8, 16, 0, 0, 0, 0, 0, 0, 0, 0, 0, 14, 5]}, "mean_frequency_cm-1": 299, "mean_frequency_by_element_cm-1": {"Tl": 45, "Cr": 432, "O": 392}, "debye_temperature_of_the_mean_frequency_K": 573, "widest_gap_cm-1": 456, "branch_groups": [{"branches": 48, "range_cm-1": [0, 169], "kinetic_energy_percent": {"Tl": 50, "O": 39, "Cr": 11}}, {"branches": 8, "range_cm-1": [334, 361], "kinetic_energy_percent": {"O": 99}}, {"branches": 12, "range_cm-1": [371, 397], "kinetic_energy_percent": {"O": 80, "Cr": 20}}, {"branches": 16, "range_cm-1": [853, 942], "kinetic_energy_percent": {"O": 74, "Cr": 26}}], "zero_point_energy_meV_per_atom": 55.5, "vibrational_free_energy_meV_per_atom": {"50 K": 54, "100 K": 47, "200 K": 23, "298 K": -9, "600 K": -144, "1000 K": -380}, "vibrational_entropy_J_per_K_mol_atoms": {"50 K": 8.7, "100 K": 16.8, "200 K": 27.6, "298 K": 35.1, "600 K": 50.3, "1000 K": 62.4}, "isochoric_heat_capacity_J_per_K_mol_atoms": {"50 K": 9.8, "100 K": 13.6, "200 K": 17.6, "298 K": 19.9, "600 K": 23.1, "1000 K": 24.2}, "isochoric_specific_heat_at_298_K_J_per_g_K": 0.265, "mean_on_site_force_constant_N_per_m": {"Tl": 33, "Cr": 956, "O": 232}, "rms_displacement_along_one_axis_at_298_K_Å": {"Tl": 0.188, "Cr": 0.151, "O": 0.19}, "rms_displacement_along_one_axis_at_0_K_Å": {"Tl": 0.048, "Cr": 0.048, "O": 0.077}, "rms_displacement_by_axis_at_298_K_Å": {"Tl": {"a": 0.184, "b": 0.193, "c": 0.185}, "Cr": {"a": 0.148, "b": 0.138, "c": 0.16}, "O": {"a": 0.188, "b": 0.184, "c": 0.193}}}, "measured": ["Measured on Tl2CrO4 (orthorhombic, Pnma): standard entropy 247 J/(mol K), or 35.3 J/(K·mol of atoms) (298 K).", "Measured on Tl2CrO4 (orthorhombic, Pnma): standard entropy 247 J/(mol K) (298 K)."], "structure": {"cell": {"a": 12.757, "b": 5.795, "c": 14.706, "beta": 113.42}, "sites": [["Tl", "4i", 0.0058, 0, 0.1331], ["Tl", "4i", 0.1225, 0, 0.6323], ["Tl", "4i", 0.3174, 0, 0.8875], ["Tl", "4i", 0.4228, 0, 0.6133], ["Cr", "4i", 0.2235, 0, 0.3615], ["Cr", "4i", 0.3604, 0, 0.1419], ["O", "4i", 0.1723, 0, 0.4475], ["O", "4i", 0.2264, 0, 0.0641], ["O", "4i", 0.3637, 0, 0.4136], ["O", "4i", 0.4432, 0, 0.0796], ["O", "8j", 0.1106, 0.2647, 0.7889], ["O", "8j", 0.1782, 0.2328, 0.2915]], "relaxed_in": "r²SCAN", "starting_structure": "a measured one from the Crystallography Open Database"}, "ground_state": {"method": "r²SCAN", "program": "dft", "energy_above_hull_meV_per_atom": 0, "magnetic_order": "none"}, "notes_on_the_results": {"notes": ["The zone's boundary is listed only where a wave doubles the cell. The softest mode there has 81% of its kinetic energy on Tl and 10% on O, and moves the atoms mostly along b. Tl moves furthest."]}, "run_times": {"this_property": ["r²SCAN single point, 215 runs: from 22 s (28 atoms, 64 k-points) to 3.6 min (56 atoms, 32 k-points) on 16 vCPUs (Intel Xeon), summing to 5.4 h.", "r²SCAN DFPT permittivity and Born charges with their ground state (28 atoms, 36 k-points, further k-points of its own for the field's response): 35 s on 16 vCPUs (Intel Xeon).", "phonopy, phonon spectrum and thermal properties from given force constants (28 atoms): 38 s on 4 vCPUs (Intel Xeon).", "phonopy, phonon density of states from given force constants (28 atoms): 13 s on 4 vCPUs (Intel Xeon).", "phonopy, phonon dispersion from given force constants (28 atoms): 2 s on 4 vCPUs (Intel Xeon).", "Together these used 87 vCPU-hours."]}}